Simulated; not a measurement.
{"formula": "TiSnS3", "space_group": "Pnma", "property": "surface energy and band edges", "of": {"face": "(1 0 1)", "termination": "Sn, with S at 1.14 Å and S at 2.22 Å beneath it as cut"}, "method": {"name": "r²SCAN+rVV10 on a slab, with HSE06 for the band edges that are marked so", "program": "dft", "known_error": "In our tests on ten faces, ionisation energies were on average 0.4 eV off in HSE06 and 0.8 in r²SCAN, and up to 1.1 and 1.7 too low (MgO), and seven faces' affinities 0.3 and 0.4 eV off on average, and up to 0.9 and 1.2; the surface energy is untested."}, "notes": ["The band edges are the crystal's own, and leave out the face's states in the gap.", "Layers, chains or molecules can stay where the learned potential left them, with forces under the limit, so the outer atoms' moves are unsure.", "The cut isn't flat, but goes round some atoms.", "The cut breaks only long contacts, 3.5 Sn–S (3.01 Å) per nm², for the two new faces together.", "The slab is bare and stoichiometric. A learned potential (PET-OMat) chose its cut and starting positions, from which r²SCAN+rVV10 relaxed it, with its middle held. A reconstruction may have been missed.", "The values leave out spin–orbit coupling."], "caution": "Some of these results are doubtful; see the notes after them.", "structure": {"cell": {"a": 8.971, "b": 3.563, "c": 13.435}, "sites": [["Ti", "4c", 0.1566, 0.25, 0.0477], ["Sn", "4c", 0.0454, 0.25, 0.6714], ["S", "4c", 0.0139, 0.25, 0.8946], ["S", "4c", 0.1795, 0.25, 0.4915], ["S", "4c", 0.2581, 0.25, 0.2146]], "relaxed_in": "r²SCAN+rVV10", "starting_structure": "a calculated one from the Alexandria database", "slab": {"atoms": 60, "thickness_A": 22.4, "surface_cell": {"a": 3.56, "b": 16.15, "gamma": 90.0}}}, "values": {"surface_energy_J_per_m2": 0.32, "ionisation_energy_eV": 4.86, "electron_affinity_eV": 4.48, "ionisation_energy_hse06_eV": 4.95, "electron_affinity_hse06_eV": 4.13, "gap_at_face_eV": 0.25, "empty_surface_states_below_conduction_bottom_eV": 0.13, "tensile_surface_stress_averaged_over_directions_N_per_m": 0.1, "outer_atoms_move_out_from_slab_middle_A": {"Sn": -0.19}}, "ground_state": {"method": "r²SCAN+rVV10", "program": "dft", "energy_above_hull_meV_per_atom": 0, "magnetic_order": "none"}, "notes_on_the_results": {"notes": ["Those differ slightly, which adds to the error of any difference between the runs, and can by itself fail a check.", "The remaining notes are on the crystal's structure and ground state.", "In r²SCAN+rVV10, a gap as narrow as this crystal's is often half the real one, or less."]}, "run_times": {"this_property": ["The learned potential PET-OMat, first guess at the structure, which DFT may not use (20 atoms): 12 s on 4 vCPUs (AMD EPYC).", "The learned potential PET-OMat, screening and relaxations of candidate slabs, 3 runs (at most 128 atoms): from 73 s (1 face) to 7.3 min (14 faces) on 16 vCPUs (AMD EPYC), summing to 9.9 min.", "r²SCAN+rVV10 relaxation in a fixed cell, 6 runs (cell with vacuum): from 17 s (20 atoms, 21 k-points, 7 steps) to 65 s (60 atoms, 14 k-points, 6 steps) on 16 vCPUs (AMD EPYC), summing to 4.1 min.", "r²SCAN+rVV10 single point, 11 runs: from 9 s (20 atoms, 96 k-points) to 46 s (60 atoms, 16 k-points, cell with vacuum) on 16 vCPUs (AMD EPYC), summing to 4.1 min.", "r²SCAN+rVV10 single point (20 atoms, 10 k-points, cell with vacuum): 15 s on 4 vCPUs (AMD EPYC).", "r²SCAN+rVV10 single point with band energies, 4 runs: from 8 s (20 atoms, 72 k-points, bands at 1 k-point) to 1.8 min (60 atoms, 24 k-points, bands at 23 k-points, cell with vacuum) on 16 vCPUs (AMD EPYC), summing to 4.0 min.", "r²SCAN+rVV10 single point with band energies (20 atoms, 32 k-points, bands at 1 k-point): 19 s on 4 vCPUs (AMD EPYC).", "HSE06 single point with band energies (20 atoms, 32 k-points, bands at 4 k-points): 26 s on 32 vCPUs (AMD EPYC).", "HSE06 single point (20 atoms, 32 k-points): 71 s on 32 vCPUs (AMD EPYC).", "HSE06 single point, 3 runs (cell with vacuum): from 30 s (20 atoms, 10 k-points) to 2.5 min (40 atoms, 10 k-points) on 16 vCPUs (AMD EPYC), summing to 4.0 min.", "Together these used 7.9 vCPU-hours.", "These runs were for 3 cuts of its faces together."]}}